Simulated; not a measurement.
{"series": "H beside Al on the Ga site of β-Ga₂O₃ in a stack of amorphous Al₂O₃ on β-Ga₂O₃(-201), by its depth at interface 1, β-Ga₂O₃(-201) under amorphous Al₂O₃", "what_changes": "its depth, and with it the local bonds and strain, which differ from site to site", "about": "These values are gathered from the members' own records, and the series may have further members that aren't given here. A pair of members is compared in the methods that have both. The methods disagree on it if two put it in opposite orders, each by more than any stated margin, and it's otherwise too close to tell if one is within that margin. Signs are counted likewise. A percentage is null where the mean size is within the margin. Agreement between methods doesn't show that they're right.", "quantities": [{"quantity": "the binding energy against the free atoms or radicals, in eV, with the Fermi level at mid-gap in β-Ga₂O₃", "methods_and_checks": ["Plane-wave PAW DFT, with waves that fade out about a cutoff of 510 eV and end at 561, the one k-point (¼, ¼, ¼) and 0.01 eV of Gaussian smearing. The meta-GGA r²SCAN and the screened hybrid HSE06 each relaxed all the atoms, at a fixed lattice. The learned potential PET-MAD proposed the forms. Each defect is in its lowest held charge, and a group such as OH is whole unless a note says otherwise. A layer's band edges are calculated apart, in the same functional on a k-mesh, and lined up by the potential at its inner atoms. They are the bulk material's, and lack a thin layer's confinement, though a monolayer's are those of the lone sheet. A crystal's have r²SCAN's shift from spin–orbit coupling, which nothing else has, and a glass's lie in the tails of its bands. Against 10 measured activation energies of H₂'s reaction with dangling bonds and of the H's loss, with zero-point terms, HSE06 was 0.35 eV off on average (16% of their size). That missed our marks, but beat predicting no change between like cases. The others' mean misses were: HISS 0.36 eV (17%), r²SCAN 0.39 eV (18%). At the Si and Ge of a channel, its barriers counted from H₂ in the gas were on average 0.33 eV too low (21%), and its energies to free an H atom 0.48 eV too high (18%). Some of the measured barriers count from H₂ dissolved in the oxide, which could move that first error by 0.1 eV (6%) either way. Those are all in Si, SiGe, SiC or SiO₂, and no other material's, passivant's or step's energy was checked. r²SCAN's anharmonic X–H stretches were on average 2.6% from 12 measured ones, some of them on free surfaces. That failed our check, as it did no better between like cases than predicting no change. Against 10 measured levels of dangling bonds at Si and SiC under SiO₂, HSE06 was 0.58 eV off on average (28% of the gap). That failed our check, as it did no better between like cases than predicting no change. On Si its +1/0 levels were on average 0.31 eV too low (28%), and its 0/−1 levels 0.13 eV too high (12%). On SiC those of a C adatom over a second-layer C, which may not be the measured centre, were 2.01 eV too high (62%). Against 46 measured levels of main-group defects in bulk crystals, placed in the middle of such stacks' channels, HSE06 gave a value for 43, and was 0.13 eV off on average (7% of the gap). That missed our marks, but beat predicting no change between like cases. Against 24 measured levels of transition metals placed likewise, HSE06 was 0.18 eV off on average (13% of the gap). That passed our check. Against 9 measured levels in insulators, which are less surely assigned, HSE06 gave a value for 7, and was 0.54 eV off on average (8% of the insulator's calculated gap), mostly too low. That missed our marks, but beat predicting no change between like cases. Against 36 measured valence offsets at insulators, HSE06 was 0.73 eV off on average (36% of their size), mostly too low. That missed our marks, but beat predicting no change between like cases. HSE06's isotropic hyperfine couplings were a median of 22% from 9 measured ones. That missed our marks, but beat predicting no change between like cases. For amorphous Al₂O₃ on β-Ga₂O₃(-201), the HSE06 barrier for holes from β-Ga₂O₃ into amorphous Al₂O₃, as a mean over its interfaces, is 0.77 eV (14% of the latter layer's calculated gap) under the median of 3 laboratories' measurements, which span 0.8 eV. On amorphous Al₂O₃ on β-Ga₂O₃(-201): The Al₂O₃ has partly ordered, following the crystal, with its O in five planes, so it is no true glass, though its band edges are taken as the glass's."], "members": [{"member": "at a depth of 0.5 Å (Ga59, which was bonded to four O)", "note": "At mid-gap HSE06 has the charge 0 when bare, and +1 with the passivant.", "HSE06": 3.42, "HISS": 3.57, "r²SCAN": 3.13}, {"member": "at a depth of 2.3 Å (Ga49, which was bonded to six O)", "note": "At mid-gap HSE06 has the charge 0 when bare, and +1 with the passivant.", "HSE06": 3.26, "HISS": 3.33, "r²SCAN": 2.99}, {"member": "at a depth of 7.0 Å (Ga29, which was bonded to six O)", "note": "At mid-gap HSE06 has the charge 0 when bare, and +1 with the passivant.", "HSE06": 3.22, "HISS": 3.29, "r²SCAN": 2.95}], "agreement": {"margin": 0.05, "all methods": {"on_each_member's_sign": {"agree": 3, "disagree": 0}, "on_each_pair's_order": {"agree": 2, "disagree": 0, "too_close_to_tell": 1}}, "HISS against HSE06": {"on_each_member's_sign": {"agree": 3, "disagree": 0}, "on_each_pair's_order": {"agree": 2, "disagree": 0, "too_close_to_tell": 1}, "mean_difference": 0.0967, "mean_absolute_difference_as_percent_of_the_mean_size": 2.9, "mean_absolute_difference_in_changes_between_members_as_percent_of_their_mean_size": 40.0}, "r²SCAN against HSE06": {"on_each_member's_sign": {"agree": 3, "disagree": 0}, "on_each_pair's_order": {"agree": 2, "disagree": 0, "too_close_to_tell": 1}, "mean_difference": -0.277, "mean_absolute_difference_as_percent_of_the_mean_size": 8.4, "mean_absolute_difference_in_changes_between_members_as_percent_of_their_mean_size": 10.0}}}, {"quantity": "the energy that passivation takes up, in eV, with atoms exchanged with their elements and the Fermi level at mid-gap in β-Ga₂O₃", "methods_and_checks": ["Plane-wave PAW DFT, with waves that fade out about a cutoff of 510 eV and end at 561, the one k-point (¼, ¼, ¼) and 0.01 eV of Gaussian smearing. The meta-GGA r²SCAN and the screened hybrid HSE06 each relaxed all the atoms, at a fixed lattice. The learned potential PET-MAD proposed the forms. Each defect is in its lowest held charge, and a group such as OH is whole unless a note says otherwise. A layer's band edges are calculated apart, in the same functional on a k-mesh, and lined up by the potential at its inner atoms. They are the bulk material's, and lack a thin layer's confinement, though a monolayer's are those of the lone sheet. A crystal's have r²SCAN's shift from spin–orbit coupling, which nothing else has, and a glass's lie in the tails of its bands. Against 10 measured activation energies of H₂'s reaction with dangling bonds and of the H's loss, with zero-point terms, HSE06 was 0.35 eV off on average (16% of their size). That missed our marks, but beat predicting no change between like cases. The others' mean misses were: HISS 0.36 eV (17%), r²SCAN 0.39 eV (18%). At the Si and Ge of a channel, its barriers counted from H₂ in the gas were on average 0.33 eV too low (21%), and its energies to free an H atom 0.48 eV too high (18%). Some of the measured barriers count from H₂ dissolved in the oxide, which could move that first error by 0.1 eV (6%) either way. Those are all in Si, SiGe, SiC or SiO₂, and no other material's, passivant's or step's energy was checked. r²SCAN's anharmonic X–H stretches were on average 2.6% from 12 measured ones, some of them on free surfaces. That failed our check, as it did no better between like cases than predicting no change. Against 10 measured levels of dangling bonds at Si and SiC under SiO₂, HSE06 was 0.58 eV off on average (28% of the gap). That failed our check, as it did no better between like cases than predicting no change. On Si its +1/0 levels were on average 0.31 eV too low (28%), and its 0/−1 levels 0.13 eV too high (12%). On SiC those of a C adatom over a second-layer C, which may not be the measured centre, were 2.01 eV too high (62%). Against 46 measured levels of main-group defects in bulk crystals, placed in the middle of such stacks' channels, HSE06 gave a value for 43, and was 0.13 eV off on average (7% of the gap). That missed our marks, but beat predicting no change between like cases. Against 24 measured levels of transition metals placed likewise, HSE06 was 0.18 eV off on average (13% of the gap). That passed our check. Against 9 measured levels in insulators, which are less surely assigned, HSE06 gave a value for 7, and was 0.54 eV off on average (8% of the insulator's calculated gap), mostly too low. That missed our marks, but beat predicting no change between like cases. Against 36 measured valence offsets at insulators, HSE06 was 0.73 eV off on average (36% of their size), mostly too low. That missed our marks, but beat predicting no change between like cases. HSE06's isotropic hyperfine couplings were a median of 22% from 9 measured ones. That missed our marks, but beat predicting no change between like cases. For amorphous Al₂O₃ on β-Ga₂O₃(-201), the HSE06 barrier for holes from β-Ga₂O₃ into amorphous Al₂O₃, as a mean over its interfaces, is 0.77 eV (14% of the latter layer's calculated gap) under the median of 3 laboratories' measurements, which span 0.8 eV. On amorphous Al₂O₃ on β-Ga₂O₃(-201): The Al₂O₃ has partly ordered, following the crystal, with its O in five planes, so it is no true glass, though its band edges are taken as the glass's."], "members": [{"member": "at a depth of 0.5 Å (Ga59, which was bonded to four O)", "note": "At mid-gap HSE06 has the charge 0 when bare, and +1 with the passivant.", "HSE06": -1.15, "HISS": -1.31, "r²SCAN": -0.79}, {"member": "at a depth of 2.3 Å (Ga49, which was bonded to six O)", "note": "At mid-gap HSE06 has the charge 0 when bare, and +1 with the passivant.", "HSE06": -0.99, "HISS": -1.07, "r²SCAN": -0.65}, {"member": "at a depth of 7.0 Å (Ga29, which was bonded to six O)", "note": "At mid-gap HSE06 has the charge 0 when bare, and +1 with the passivant.", "HSE06": -0.96, "HISS": -1.03, "r²SCAN": -0.62}], "agreement": {"margin": 0.05, "all methods": {"on_each_member's_sign": {"agree": 3, "disagree": 0}, "on_each_pair's_order": {"agree": 2, "disagree": 0, "too_close_to_tell": 1}}, "HISS against HSE06": {"on_each_member's_sign": {"agree": 3, "disagree": 0}, "on_each_pair's_order": {"agree": 2, "disagree": 0, "too_close_to_tell": 1}, "mean_difference": -0.103, "mean_absolute_difference_as_percent_of_the_mean_size": 10.0, "mean_absolute_difference_in_changes_between_members_as_percent_of_their_mean_size": 47.4}, "r²SCAN against HSE06": {"on_each_member's_sign": {"agree": 3, "disagree": 0}, "on_each_pair's_order": {"agree": 2, "disagree": 0, "too_close_to_tell": 1}, "mean_difference": 0.347, "mean_absolute_difference_as_percent_of_the_mean_size": 33.5, "mean_absolute_difference_in_changes_between_members_as_percent_of_their_mean_size": 10.5}}}]}